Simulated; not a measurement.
{"formula": "Tl2Co3Br8", "space_group": "C2/m", "property": "magnetic ground state among collinear orders", "method": {"name": "r²SCAN+U+rVV10 (U = 2.3 eV on Co)", "program": "dft", "known_error": "On oxides and halides with a U in our tests, it told rightly whether a magnet has a net moment or is an antiferromagnet in 158 of 184, missed measured ordered moments by 0.3 μB on average, and gave an order to 10 of 11 that really have none. Its competing phases and elements may have used any of our builds. Put on one zero, their energies agreed within 0.13 meV per atom in nine of ten, but about one magnetic run in fifty ended in another state."}, "notes": ["The moments are spins alone, and a site's is that within a sphere whose radius is about 0.4 of its atom's shortest bond.", "A label such as Co1 counts that element's sites, in the structure's order.", "The values with spin–orbit coupling rest on a further run, with no atom moved and the spins started along c. All the others leave it out.", "In our tests on five chlorides and bromides, the gap in r²SCAN with a U was up to 1.5 eV too narrow."], "caution": "Some of these results are doubtful; see the notes after them.", "structure": {"cell": {"a": 15.698, "b": 7.655, "c": 6.679, "beta": 106.16}, "sites": [["Tl", "4i", 0.2608, 0, 0.8331], ["Co", "2a", 0, 0, 0], ["Co", "4h", 0, 0.2549, 0.5], ["Br", "4i", 0.0968, 0, 0.396], ["Br", "4i", 0.3961, 0, 0.5524], ["Br", "8j", 0.0917, 0.2389, 0.8877]], "relaxed_in": "r²SCAN+U+rVV10 (U = 2.3 eV on Co)", "starting_structure": "a calculated one from the Alexandria database"}, "values": {"magnetic_order": "antiferromagnetic", "kind_of_order_is_decided_in_this_method": true, "net_moment_μB_per_formula_unit": 0.0, "site_moments_μB": {"Co1": [2.65, -2.65], "Co2": [2.67, -2.67], "Br1": [0.08, -0.08], "Br3": [0.07, -0.07]}, "with_spin_orbit": {"sizes_of_spin_moments_μB": {"Co": 2.66}}, "without_it_on_the_same_k_points": {"sizes_of_spin_moments_μB": {"Co": 2.66}}, "list_of_orders": [{"order": "the ground state's order (spins opposed in all of the Co2–Co2 pairs at 3.75 Å, none of the Co1–Co2 pairs at 3.87 Å and half of the Co2–Co2 pairs at 7.85 Å)", "energy_meV_per_magnetic_atom": -1.4}, {"order": "spins opposed in all of the Co2–Co2 pairs at 3.75 Å, half of the Co1–Co2 pairs at 3.87 Å and half of the Co2–Co2 pairs at 7.85 Å", "energy_meV_per_magnetic_atom": -1.2}, {"order": "spins opposed in none of the Co2–Co2 pairs at 3.75 Å, none of the Co1–Co2 pairs at 3.87 Å and all of the Co2–Co2 pairs at 7.85 Å", "energy_meV_per_magnetic_atom": -1.0}, {"order": "parallel spins", "energy_meV_per_magnetic_atom": 0}]}, "ground_state": {"method": "r²SCAN+U+rVV10", "program": "dft", "energy_above_hull_meV_per_atom": 51}, "notes_on_the_results": {"notes": ["By their coarse meshes of k-points, the list's energies can be several meV off.", "Spins are opposed in all of the Co2–Co2 pairs at 3.75 Å and in none of the Co1–Co2 pairs at 3.87 Å. The spins form (110) layers 1.7 to 3.3 Å apart, three up and three down.", "This is the lowest state found from 15 collinear starts. The list's distances and energies, per Co, are from rougher runs with fewer k-points, on the structure relaxed from parallel spins. With the full k-points, and relaxed only where that promised a gain, this state lies 1.4 meV per Co below parallel spins. Relaxing this order promised next to no gain, so its structure is the one to which the parallel start relaxed. The list leaves out further states, from −0.7 up.", "The electrons with a U may settle in several states, and this is the lowest that a search found in this cell."]}}